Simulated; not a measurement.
{"formula": "Ca3TcO6", "space_group": "R-3", "property": "refractive index and optical absorption", "method": {"name": "r²SCAN by independent particles, moved to HSE06's gap, without excitons, local fields, phonons or spin–orbit coupling", "program": "dft", "known_error": "We have no test on magnets, and in our tests on 54 other crystals with direct gaps over 1.2 eV, it missed the refractive index measured below the gap by 3% on average."}, "notes": ["The onsets share the error of HSE06's gap. In our one test on a magnet of a 4d or 5d metal HSE06's gap was about 2 eV wider than the measured one, and in 44 magnetic insulators of 3d metals it missed by 0.7 eV on average.", "Coordinates of k are in the reciprocal axes of the conventional cell.", "The remaining notes are on the crystal's structure and ground state.", "r²SCAN can choose the wrong magnetic order, or give one to a crystal that really has none."], "caution": "Some of these results are doubtful; see the notes after them.", "values": {"refractive_index_at_long_wavelengths": 2.34, "electronic_permittivity": 5.5, "refractive_index_at_589_nm": 1.0, "refractive_index_at_589_nm_by_polarisation": {"across c": 0.88, "along c": 1.14}, "birefringence_at_long_wavelengths": 0.136, "birefringence_at_589_nm": 1.052, "abbe_number": null, "onset_of_direct_absorption_at_1_per_μm_eV": 1.61, "onset_above_band_gap_eV": 0.17, "onset_of_direct_absorption_at_10_per_μm_eV": 1.67, "direct_absorption_at_589_nm_per_μm": 12, "efficiency_of_an_ideal_solar_cell_0.5_μm_thick_by_direct_absorption_percent": 15.9}, "structure": {"cell": {"a": 9.341, "c": 10.888}, "sites": [["Ca", "18f", 0.0425, 0.27, 0.2035], ["Tc", "3a", 0, 0, 0], ["Tc", "3b", 0, 0, 0.5], ["O", "18f", 0.0268, 0.178, 0.8966], ["O", "18f", 0.0268, 0.1848, 0.4036]], "relaxed_in": "r²SCAN", "starting_structure": "a calculated one from the Alexandria database"}, "ground_state": {"method": "r²SCAN", "program": "dft", "energy_above_hull_meV_per_atom": 0, "magnetic_order": "ferromagnetic"}, "notes_on_the_results": {"notes": ["Every transition is moved up by 1.36 eV, which makes the least direct gap 1.60 eV, as in HSE06. The band gap in HSE06 is 1.44 eV, and without phonons nothing is absorbed between the two.", "The transition across r²SCAN's least direct gap, at a point near k = (0.18, −0.15, 0.38), is forbidden or nearly so: its Kane energy 2|p|²/m is under 0.01 eV. No transition at that point up to 3.0 eV higher has a mean Kane energy of 1 eV. But absorption is strong just above that gap, so the transition across the least direct gap doesn't describe the edge.", "The polarisations' onsets lie close together: their spread, from where one reaches 1 per μm to where all do, is 0.02 eV.", "Up to 9 eV, the mean ε₂, smoothed by 0.1 eV, has peaks of 8.3 at 1.8 eV, 6.1 at 4.6 eV, 3.0 at 5.8 eV and 4.9 at 8.1 eV.", "Light of 589 nm lies above the direct gap, so the index there is the real part of a complex one, which we haven't tested and which can change fast with the wavelength. The mean index rises by 0.1027 from 656 to 486 nm, for an Abbe number of 0.0, which doesn't count, since the crystal absorbs at or near those wavelengths.", "The mean indices, the absorption, its onsets and the efficiency are from n and k averaged over the three principal polarisations, whose permittivities are the eigenvalues of the complex tensor. The electronic permittivity is the mean of those eigenvalues in the static limit, and so needn't be the mean index squared. At 589 nm the three polarisations have indices of 0.62, 0.76 and 1.62, and coefficients 4πk/λ of 23, 10 and 4.0 per μm. The principal polarisations aren't all linear here, so their indices differ from those of linear ones, which give the birefringence. The calculated state has less symmetry than the space group, so the principal polarisations aren't those that the space group singles out, and this spectrum is that of one domain. A figure across c is from ε averaged over that plane. Where the polarisations differ much, a real film or powder can be far from their mean, depending on its grains' size and orientation. Strong transitions at lower photon energies push at least one polarisation's ε₁ near or below zero there. Local fields and those transitions' lifetimes would move and weaken that resonance, so the values at this wavelength are only rough.", "Sunlight (AM1.5G) offers 31.2 mA/cm² above the band gap of 1.44 eV, of which a film 500 nm thick on a mirror, with no reflection at its front, absorbs 15.4 by direct transitions. With only the radiative loss of a perfect absorber with that gap, a film's efficiency would be 15.9%. That is as uncertain as the absorption near the edge.", "The shift exceeds the gap that it corrects, so the strength of the absorption near the edge is uncertain. Where that absorption is strong, the index is uncertain too, even at long wavelengths. In a magnet one shift for all transitions is crude, and those within an ion's own shell, which colour many such crystals, are missing. Its magnetic order, with its orbitals, has less symmetry than the given structure, and so adds to any difference between polarisations. Domains, or warmth, would average that part out.", "The order of its orbitals, or a slight distortion, splits polarisations that the given structure makes alike, so the spread of the onsets is unsure, and the birefringence may owe something to that order.", "HSE06 can hold up moments and open a false gap in a compound of a 4d or 5d metal that is really a metal, as many ruthenates and molybdates are.", "The remaining notes are on the crystal's structure and ground state.", "A distortion to a lower symmetry strains the crystal by up to 0.7% and shifts atoms by up to 0.04 Å, which is averaged out in the structure that is given.", "Without a U, the gap in r²SCAN of a compound with moments on an open d shell can be several times too narrow."]}, "run_times": {"this_property": ["HSE06 single point with band energies (20 atoms, 36 k-points, bands at 9 k-points, spin-polarised): 1.8 min on 16 vCPUs (Intel Xeon).", "r²SCAN single point with independent-particle optics (20 atoms, 128 k-points, 182 bands, k·p interpolation between the k-points, spin-polarised): 1.9 min on 16 vCPUs (Intel Xeon).", "r²SCAN single point with independent-particle optics (20 atoms, 128 k-points, 1 k-point for the optics, 64 empty bands, spin-polarised): 2.4 min on 16 vCPUs (Intel Xeon).", "Together these used 99 vCPU-minutes."]}}